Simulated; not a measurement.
{"formula": "Cu2InAlTe4", "space_group": "I-42m", "property": "orbital make-up of the electronic states", "method": {"name": "r²SCAN+rVV10, with Löwdin's projections of the states", "program": "our DFT code", "known_error": "In our tests on 61 crystals, our DFT code and VASP agreed within 0.05 eV on a centre and 1 point on a share nine times in ten, but another choice of orbitals often changes a share by 10 to 60% of itself, and typically moves a centre by 0.1 eV, or by 0.3 for an early metal's d and 0.7 for a metal's p."}, "notes": ["Our DFT code projects the states on free atoms' orbitals, made orthogonal by Löwdin's method, and our own script averages over energy, so counts and shares are approximate.", "A shell's centre is the mean energy of the middle 80% of its filled states, over all its element's atoms, and its marks are the means around their 10% and 90% points. Its count includes its share of the bonds, so a formally empty shell has one too.", "The shares of the highest filled and the lowest empty state are means over any states that are degenerate with them. Those within 0.3 eV can differ, since a flatter band nearby can outweigh that state.", "The rest of the states lies in shells that aren't named, such as most elements' outer s, or in no orbital, as between the atoms. Most metals' empty p shells aren't projected on, so their neighbours' counts and shares take in part of that weight.", "These states are calculated without spin–orbit coupling, which would split In 5p and Te 5p.", "The remaining notes are on the crystal's structure and ground state.", "r²SCAN+rVV10 puts Cu's and Ag's filled d levels too high, so such a compound's gap is typically 0.6 to 1.1 eV too narrow, and can close.", "With spin–orbit coupling a gap in r²SCAN+rVV10 is usually too narrow, so it needn't be nearer the real one than the gap without."], "structure": {"cell": {"a": 6.1, "c": 12.197}, "sites": [["Cu", "4d", 0, 0.5, 0.25], ["In", "2a", 0, 0, 0], ["Al", "2b", 0, 0, 0.5], ["Te", "8i", 0.2372, 0.2372, 0.3638]], "relaxed_in": "r²SCAN+rVV10", "starting_structure": "a calculated one from the Alexandria database"}, "values": {"filled_shells": {"Cu 3d": {"electrons_per_atom": 9.8, "centre_eV": -2.2, "lower_mark_eV": -3.4, "upper_mark_eV": -1.1}, "In 5s": {"electrons_per_atom": 1.2, "centre_eV": -6.44, "lower_mark_eV": -11.4, "upper_mark_eV": -3.2}, "In 5p": {"electrons_per_atom": 1.7, "centre_eV": null, "lower_mark_eV": null, "upper_mark_eV": -1.6}, "Al 3p": {"electrons_per_atom": 1.8, "centre_eV": null, "lower_mark_eV": null, "upper_mark_eV": -1.6}, "Te 5s": {"electrons_per_atom": 1.7, "centre_eV": -11.78, "lower_mark_eV": -12.4, "upper_mark_eV": -8.3}, "Te 5p": {"electrons_per_atom": 4.5, "centre_eV": -3.32, "lower_mark_eV": -5.7, "upper_mark_eV": -0.9}}, "shares_within_0.3_eV_of_the_valence_band_top_percent": {"Te 5p": 61, "Cu 3d": 33, "In 5p": 1, "Al 3p": 1, "Te 5s": 1, "the rest": 3}, "shares_within_0.3_eV_of_the_conduction_band_bottom_percent": {"In 5s": 31, "Te 5p": 31, "Te 5s": 11, "Al 3p": 7, "Cu 3d": 4, "In 5p": 2, "the rest": 13}, "shares_of_the_highest_filled_state_percent": {"Te 5p": 66, "Cu 3d": 32, "In 5p": 1, "the rest": 2}, "shares_of_the_lowest_empty_state_percent": {"In 5s": 33, "Te 5p": 26, "Te 5s": 13, "Al 3p": 8, "Cu 3d": 4, "In 5p": 2, "the rest": 14}}, "ground_state": {"method": "r²SCAN+rVV10", "program": "our DFT code", "energy_above_hull_meV_per_atom": 3, "magnetic_order": "none"}, "notes_on_the_results": {"notes": ["Part of In 5p lies far down, among the s bands, which pull its lower mark down to −11.9 eV, and can pull its centre too, which comes out at −4.94 eV, so neither is given as a value.", "Part of Al 3p lies far down, among the s bands, which pull its lower mark down to −11.8 eV, and can pull its centre too, which comes out at −5.41 eV, so neither is given as a value.", "Energies are from the valence-band top, and states are counted down to −12 eV, or −17 for In 5s, In 5p, Al 3p, Te 5s and Te 5p. A shell may have gaps between its marks, so its centre is a mean and needn't be a level. Weight in a distant band can pull a mark far out, and the centre too."]}, "run_times": {"this_property": ["Our DFT code, r²SCAN+rVV10 single point with density of states (8 atoms, 6×6×6 k-mesh, 10×10×10 k-mesh for the density of states): 26 s on 16 vCPUs (AMD EPYC)."]}}